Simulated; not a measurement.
{"formula": "SrPd9Ga2", "space_group": "I4_1/amd", "property": "relaxed structure and formation energy", "method": {"name": "r²SCAN", "program": "dft", "known_error": "On alloys and other crystals with few anions or none in our tests, it missed measured formation enthalpies by 0.05 eV per atom and volumes by 1.5% on average. Its competing phases and elements may have used any of our builds. Put on one zero, their energies agreed within 0.13 meV per atom in nine of ten, but about one magnetic run in fifty ended in another state."}, "notes": ["A learned potential took the relaxation's first steps, and DFT finished it. No distortion of lower symmetry was looked for, except any that an order of spins or orbitals brings, so the crystal may be unstable against one.", "The hull is built from a list of measured and predicted phases of these elements, in the same method. Most of those were relaxed by a learned potential and then loosely by DFT, which in a few left the potential's cell as it was.", "In our tests the cohesive energies of 22 transition metals missed by 0.4 eV per atom on average, and a compound carries its elements' errors in proportion.", "The states at the Fermi level are averaged over about 0.1 eV.", "A label such as Pd1 counts that element's sites, in the structure's order.", "The formation energy is relative to fcc Sr (ferromagnetic in r²SCAN, unlike the real metal; the moments lower that metal by about 8 meV per Sr atom), fcc Pd (ferromagnetic in r²SCAN, unlike the real metal; the moments lower that metal by about 10 meV per Pd atom) and α-Ga.", "Our list of phases has no other structure of this formula, so none was compared."], "structure": {"origin_choice": 2, "cell": {"a": 10.834, "c": 6.818}, "sites": [["Sr", "4a", 0, 0.75, 0.125], ["Pd", "4b", 0, 0.25, 0.375], ["Pd", "32i", 0.1236, 0.0516, 0.1843], ["Ga", "8d", 0, 0, 0.5]], "relaxed_in": "r²SCAN", "before_relaxation": {"source": "a guess, made by putting other elements into another crystal's structure, and relaxing or resizing it with learned potentials", "space_group": "I4_1/amd", "origin_choice": 2, "cell": {"a": 10.81, "c": 6.842}, "sites": [["Sr", "4a", 0, 0.75, 0.125], ["Pd", "4b", 0, 0.25, 0.375], ["Pd", "32i", 0.1238, 0.0518, 0.1843], ["Ga", "8d", 0, 0, 0.5]]}}, "values": {"formation_energy_eV_per_atom": -0.527, "energy_above_hull_meV_per_atom": 0, "cohesive_energy_eV_per_atom": 4.22, "band_gap_eV": 0.0, "states_at_fermi_level_per_eV_per_atom": 0.41, "unenhanced_sommerfeld_coefficient_mJ_per_K2_per_mol_of_atoms": 0.95, "density_g_per_cm3": 9.84, "volume_Å3_per_atom": 16.67, "magnetic_order": "none", "dimensions_of_bonding": 3, "is_polar": false, "nearest_neighbours_Å": {"Pd–Ga": 2.59, "Sr–Pd": 3.3}, "neighbours": {"Sr": "18 Pd (8 at 3.30, 2 at 3.41 and 8 at 3.55 Å) and 4 Ga at 3.72 Å", "Pd1": "4 Ga at 2.84 Å, 8 Pd at 2.85 Å and 2 Sr at 3.41 Å", "Pd2": "2 Ga at 2.59 and 2.60 Å, 8 Pd at 2.68 to 2.88 Å and 2 Sr at 3.30 and 3.55 Å", "Ga": "10 Pd (4 at 2.59, 4 at 2.60 and 2 at 2.84 Å) and 2 Sr at 3.72 Å"}, "lowest_mixture_of_other_formulas": [{"formula": "Pd13Ga5", "space_group": "C2/m", "share_of_atoms": 0.6, "formation_energy_eV_per_atom": -0.558, "structure_is_from": "the Materials Project"}, {"formula": "Sr5Pd19", "space_group": "P6_3/mmc", "share_of_atoms": 0.4, "formation_energy_eV_per_atom": -0.462, "structure_is_from": "OQMD"}], "energy_above_that_mixture_meV_per_atom": -7}, "notes_on_the_results": {"notes": ["The relaxed crystal is itself among the listed phases, one built by analogy with a form of SrPd₉Ge₂.", "No lower state came from starting with parallel spins."]}, "run_times": {"relaxation_and_ground_state": ["The learned potential PET-MAD, first guess at the structure, which DFT may not use (24 atoms): 16 s on 4 vCPUs (AMD EPYC).", "r²SCAN single point, 2 runs (24 atoms): 35 s (96 k-points, light settings) and 51 s (32 k-points, spin-polarised) on 4 vCPUs (Intel Xeon).", "r²SCAN single point, 3 runs (24 atoms): from 10 s (96 k-points, spin-polarised, light settings) to 21 s (256 k-points) on 16 vCPUs, summing to 41 s.", "r²SCAN relaxation, 2 runs (24 atoms, 4 steps): 9 s (96 k-points) and 38 s (256 k-points) on 16 vCPUs.", "r²SCAN single point with band energies (24 atoms, 108 k-points, bands at 72 k-points): 52 s on 16 vCPUs (Intel Xeon).", "Together these used 44 vCPU-minutes."]}}